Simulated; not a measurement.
{"formula": "CaV5O7", "space_group": "P2_1/c", "property": "a calculation that gave no result", "of": {"calculation": "an absorption spectrum", "settings": {"gap": "HSE06", "wavelength": 589, "thickness": 500}}, "method": {"name": "an absorption spectrum, for the crystal as relaxed in r²SCAN+U (U = 1 eV on V)", "program": "dft"}, "notes": ["Those differ slightly, which adds to the error of any difference between the runs, and can by itself fail a check.", "The remaining notes are on the crystal's structure and ground state.", "In our tests on oxides, the gap in r²SCAN with a U missed measured ones by 0.5 eV on average, and was about as often too wide as too narrow.", "r²SCAN+U can choose the wrong magnetic order, or give one to a crystal that really has none.", "With a U, an order of the d orbitals can distort a crystal far more than it really does."], "caution": "The crystal's structure or ground state is in some doubt; see the notes after the results.", "structure": {"cell": {"a": 5.256, "b": 17.794, "c": 6.066, "beta": 107.5}, "sites": [["Ca", "4e", 0.0778, 0.2497, 0.14], ["V", "4e", 0.041, 0.0739, 0.3832], ["V", "4e", 0.047, 0.0735, 0.8862], ["V", "4e", 0.4179, 0.6484, 0.4828], ["V", "4e", 0.4233, 0.6526, 0.9841], ["V", "4e", 0.4991, 0.001, 0.7495], ["O", "4e", 0.1591, 0.6725, 0.1683], ["O", "4e", 0.16, 0.6711, 0.6745], ["O", "4e", 0.2337, 0.5373, 0.4342], ["O", "4e", 0.2338, 0.5378, 0.934], ["O", "4e", 0.32, 0.109, 0.7029], ["O", "4e", 0.3244, 0.1081, 0.2105], ["O", "4e", 0.4237, 0.2499, 0.9817]], "relaxed_in": "r²SCAN+U (U = 1 eV on V)", "starting_structure": "a calculated one from the Materials Project"}, "ground_state": {"method": "r²SCAN+U", "program": "dft", "energy_above_hull_meV_per_atom": 17, "magnetic_order": "antiferromagnetic"}, "notes_on_the_results": {"notes": ["It was stopped before it finished.", "The remaining notes are on the crystal's structure and ground state.", "The crystal's structure is within 0.1 Å of space group P2_1/m.", "The crystal's relaxation began in space group Cm with 26 atoms in the primitive cell, and didn't keep that symmetry."]}, "run_times": {"this_calculation": ["HSE06 single point with band energies, 2 runs (52 atoms, 12 k-points, spin-polarised): 4.6 min (bands at 6 k-points) and 5.9 min (bands at 8 k-points) on 32 vCPUs (AMD EPYC).", "PBEsol+U single point, 2 runs (52 atoms, 9 k-points, spin-polarised): 27 to 35 s each on 16 vCPUs (AMD EPYC).", "PBEsol+U search for the lowest filling of the orbitals (52 atoms, 9 k-points, spin-polarised, light settings): 3.5 min on 16 vCPUs (AMD EPYC).", "HSE06 single point with band energies (52 atoms, 12 k-points, bands at 6 k-points, spin-polarised): 28 min on 32 vCPUs (AMD EPYC).", "r²SCAN+U single point with independent-particle optics, unfinished (52 atoms, 192 k-points, 249 empty bands, spin-polarised): 5.0 h on 32 vCPUs (AMD EPYC).", "Together these used 182 vCPU-hours."]}}